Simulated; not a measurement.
{"formula": "BaPdO3", "space_group": "P6_3cm", "property": "band gap", "method": {"name": "HSE06, without phonons or spin–orbit coupling, but for the values that name the coupling", "program": "dft", "known_error": "We have no test on such crystals, and in our tests on nine compounds of Pd, Pt or Ir without moments, none an oxide, fluoride or chloride, HSE06 missed the measured gap by 0.3 eV on average, either way."}, "notes": ["If this gap lies between the filled and the empty d levels of Pd, excitations within that shell can absorb light far below it.", "HSE06's band edges were sought on its k-mesh, at points where the ground state's bands lie at or near their edges, and where its own levels pointed to a narrower gap. So a place that symmetry doesn't fix is usually taken from those bands, and is only rough.", "Coordinates of k are in the reciprocal axes of the conventional cell."], "structure": {"cell": {"a": 9.858, "c": 5.367}, "sites": [["Ba", "6c", 0.3343, 0, 0], ["Pd", "2a", 0, 0, 0.1353], ["Pd", "4b", "1/3", "2/3", 0.3542], ["O", "6c", 0.1528, 0, 0.3833], ["O", "12d", 0.1809, 0.5138, 0.6063]], "relaxed_in": "r²SCAN", "starting_structure": "a guess, made by putting other elements into another crystal's structure, and relaxing or resizing it with learned potentials"}, "values": {"band_gap_eV": 3.3, "gap_type": "indirect", "valence_top_at": "K", "conduction_bottom_at": "near k = (0.5, 0, 0.43)", "least_direct_gap_eV": 3.5, "least_direct_gap_at": "Γ", "band_gap_with_spin_orbit_eV": 3.29}, "ground_state": {"method": "r²SCAN", "program": "dft", "energy_above_hull_meV_per_atom": 0, "band_gap_eV": 1.91, "magnetic_order": "none"}, "notes_on_the_results": {"notes": ["The gap with spin–orbit coupling is HSE06's, less the 0.01 eV that the coupling takes from the gap in r²SCAN on this structure."]}, "run_times": {"this_property": ["HSE06 single point with band energies (30 atoms, 45 k-points, bands at 6 k-points): 92 s on 16 vCPUs (AMD EPYC).", "r²SCAN+SOC single point with band energies (30 atoms, 45 k-points, with a search for the band edges over many further k-points): 1.8 min on 16 vCPUs (AMD EPYC).", "Together these used 54 vCPU-minutes.", "Of these, the runs added for a study of the band edges with spin–orbit coupling (methods run: r²SCAN+SOC) used 29 vCPU-minutes.", "A calculation may also rest on runs that weren't added for it."]}}